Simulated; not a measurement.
{"formula": "Ba2BiCuS5", "space_group": "Cmc2_1", "property": "orbital make-up of the electronic states", "method": {"name": "r²SCAN+rVV10, with Löwdin's projections of the states", "program": "our DFT code", "known_error": "In our tests on 61 crystals, our DFT code and VASP agreed within 0.05 eV on a centre and 1 point on a share nine times in ten, but another choice of orbitals often changes a share by 10 to 60% of itself, and typically moves a centre by 0.1 eV, or by 0.3 for an early metal's d and 0.7 for a metal's p."}, "notes": ["Our DFT code projects the states on free atoms' orbitals, made orthogonal by Löwdin's method, and our own script averages over energy, so counts and shares are approximate.", "A shell's centre is the mean energy of the middle 80% of its filled states, over all its element's atoms, and its marks are the means around their 10% and 90% points. Its count includes its share of the bonds, so a formally empty shell has one too.", "Energies are from the Fermi level, and states are counted down to −12 eV, or −17 for Ba 5p, Bi 6s, Bi 6p and S 3p. A shell may have gaps between its marks, so its centre is a mean and needn't be a level. Weight in a distant band can pull a mark far out, and the centre too.", "Densities of states are of both spins, and are converged to about 5%, except beside narrow peaks and in dips. Those at the Fermi level are averaged over about 0.1 eV, so beside a steep edge they take in its tail.", "The rest of the states lies in shells that aren't named, such as most elements' outer s, or in no orbital, as between the atoms. Most metals' empty p shells aren't projected on, so their neighbours' counts and shares take in part of that weight.", "The empty d shell of Ba is projected on for the shares, and not for the counts.", "The d shell of Ba is wide enough to take in part of the neighbours' states, so its weight at the Fermi level can be too high.", "These states are calculated without spin–orbit coupling, which would split Ba 5p and Bi 6p.", "The remaining notes are on the crystal's structure and ground state.", "r²SCAN+rVV10 can give a metal moments that are too large, or that the real one lacks, and can choose the wrong order."], "caution": "The crystal's structure or ground state is in some doubt; see the notes after the results.", "values": {"filled_shells": {"Ba 5p": {"electrons_per_atom": 6.0, "centre_eV": -11.9, "lower_mark_eV": -12.9, "upper_mark_eV": -10.8}, "Bi 6s": {"electrons_per_atom": 1.9, "centre_eV": -9.93, "lower_mark_eV": -13.5, "upper_mark_eV": -3.1}, "Bi 6p": {"electrons_per_atom": 2.2, "centre_eV": null, "lower_mark_eV": null, "upper_mark_eV": -2.1}, "Cu 3d": {"electrons_per_atom": 9.4, "centre_eV": -3.09, "lower_mark_eV": -4.2, "upper_mark_eV": -1.2}, "S 3p": {"electrons_per_atom": 5.0, "centre_eV": -1.97, "lower_mark_eV": -4.2, "upper_mark_eV": -0.5}}, "states_at_the_fermi_level_per_eV_per_atom": 0.4, "mean_states_per_eV_per_atom_in_ranges_from_the_fermi_level": {"−1.5 to 0 eV": 0.95, "−0.3 to 0 eV": 0.5, "0 to 0.3 eV": 0.48, "0 to 1.5 eV": 0.15}, "shares_at_the_fermi_level_percent": {"S 3p": 73, "Cu 3d": 18, "Ba 5d": 3, "Bi 6s": 3, "the rest": 3}, "states_at_the_fermi_level_per_eV_per_atom_of_its_element": {"Ba 5d": 0.047, "Bi 6s": 0.091, "Bi 6p": 0.017, "Cu 3d": 0.64, "S 3p": 0.52}}, "structure": {"cell": {"a": 4.167, "b": 17.708, "c": 12.677}, "sites": [["Ba", "4a", 0, 0.1138, 0], ["Ba", "4a", 0, 0.1287, 0.3598], ["Bi", "4a", 0, 0.1998, 0.6616], ["Cu", "4a", 0, 0.4522, 0.2743], ["S", "4a", 0, 0.0277, 0.7092], ["S", "4a", 0, 0.2937, 0.0159], ["S", "4a", 0, 0.3248, 0.3165], ["S", "4a", 0, 0.345, 0.6787], ["S", "4a", 0, 0.4908, 0.9345]], "relaxed_in": "r²SCAN+rVV10", "starting_structure": "a calculated one from the Alexandria database"}, "ground_state": {"method": "r²SCAN+rVV10", "program": "our DFT code", "energy_above_hull_meV_per_atom": 102, "magnetic_order": "antiferromagnetic", "kind_of_order_is_decided_in_this_method": false}, "notes_on_the_results": {"notes": ["Part of Bi 6p lies far down, among the s bands, which pull its lower mark down to −12.1 eV, and can pull its centre too, which comes out at −4.26 eV, so neither is given as a value.", "Within 1.5 eV of the Fermi level the density of states, per eV and atom and averaged over about 0.1 eV, is highest (1.43) at −1.20 eV. It stays above half of that from −1.98 to −0.23 eV, which reaches beyond those 1.5 eV. Within 1.5 eV of the Fermi level it is lowest (0.000) at the upper end of that range.", "The remaining notes are on the crystal's structure and ground state.", "The magnetic order is undecided, since the lowest states are too close to rank with confidence.", "In its magnetic order, a distortion shifts atoms by up to 0.03 Å, which is averaged out in the structure that is given."]}, "run_times": {"this_property": ["Our DFT code, r²SCAN+rVV10 single point with density of states, 2 runs (72 atoms, 36 k-points, 192-point k-mesh for the density of states, spin-polarised): 2.0 h each on 16 vCPUs (AMD EPYC).", "Of these, the runs added for the analysis of the shells (methods run: r²SCAN+rVV10) used 33 vCPU-hours.", "Of these, the runs added for the analysis of the Fermi level (methods run: r²SCAN+rVV10) used 31 vCPU-hours.", "A calculation may also rest on runs that weren't added for it."]}}